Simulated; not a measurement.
{"property": "capture of carriers at a defect's level", "host": "wurtzite AlN", "formula": "AlN", "space_group": "P6_3mc", "defect": "Ca on a site of Al", "symbol": "Ca_Al", "level": "(0/-1)", "series": ["Capture at the levels of Ca_Al in wurtzite AlN", "Capture at the (0/-1) level of Ca_Al in wurtzite AlN, alone and with a neighbouring defect", "Capture at the (0/-1) level of defects on a site of Al in wurtzite AlN", "Capture at the (0/-1) level of Ca on a cation's site, in several hosts"], "method": "Every value is calculated by DFT, and not measured, in our plane-wave PAW DFT code. Each is under its method's name: the screened hybrid HSE06; DD-r²SCAN, which is r²SCAN with a share of 1/ε∞ = 0.236 of unscreened exact exchange; the middle-range hybrid HISS; or plain r²SCAN, whose gap is too narrow. The cell has 160 sites, on r²SCAN's lattice, with one mean-value k-point and smooth cutoffs centred on 480 eV (HSE06 and HISS) and 510 eV (DD-r²SCAN and r²SCAN). Each charge's start came from a search of many sites, shapes and spins in r²SCAN and HSE06, on an earlier build. HSE06 relaxed those starts. To find two states that a downhill path joins, one charge's structure is then given the other charge and relaxed. Each method relaxed both states at those spins, and followed each along the line through the minima, with closed shells kept unpolarised. Lower electronic states were searched for at both minima's structures, and not at the other points. The points take a looser SCF tolerance than the default, which moved a test's energy by under 0.2 meV. Where the carrier leaves its orbital on the defect, the difference of the two curves is extended as a straight line. Levels have Kumagai and Oba's correction (Phys. Rev. B 89, 195205), and count from that method's own band edges. The ions beyond the cell are added, as a second vibration that a point charge displaces, to the relaxation energies, Huang–Rhys factors, light, barriers and cross-sections. Cross-sections follow Alkauskas, Yan and Van de Walle (Phys. Rev. B 90, 075202), on each method's anharmonic curves. All take HSE06's electron–phonon coupling with the bands within 26 meV of the edge, uncorrected for the cell's charge, and a point charge's Sommerfeld factor at HSE06's harmonic mean mass. That analysis is by our own code. There is no spin–orbit coupling, dispersion term, vibrational entropy or narrowing of the gap by vibrations.", "lab_check": {"result": "This kind missed most of the marks that were set before it was compared with measurements. Only its levels passed. The figures are HSE06's, mostly for Si, Ge and GaN, and no gate oxide or silicon nitride was checked.", "levels": "Passed in HSE06 and DD-r²SCAN, and missed in the other two. 55 of 57 were found, and missed by 0.13 eV on average (10% of the gap), and by up to 0.67. DD-r²SCAN's missed by 0.13, HISS's by 0.18 and r²SCAN's by 0.28. Differences within a host missed by 0.14 eV, which is 90% of their mean size, though those over 0.2 eV had the right sign in 93% of pairs. The only three in oxides (Ga₂O₃ and ZnO) were all about 0.4 eV too shallow (34 to 71% of their depth). HSE06's gaps of GaN and AlN are 8% too narrow, and the other hybrids' 5 to 16% too wide. Oxides' gaps may be further off.", "relaxation_energies": "Missed. 20 were too large by 0.17 eV on average (53% of the measured mean), as an offset and not a factor, and the other hybrids' were larger still. In GaN about 0.07 eV of that comes from how the measured ones are defined. Changes within a host were good to 28%, and those over 0.1 eV had the right sign in 96% of pairs. Ten phonon energies were 37% too low, largely as they leave out the ions beyond the cell.", "light": "Missed. All 16 energies were too low, by 0.45 eV on average (17%; DD-r²SCAN's missed by 12% and HISS's by 11%) and by up to 1.3 in ZnO, though changes over 0.2 eV within a host all had the right sign. Ten widths in GaN were within 11% on average, but their order was unreliable.", "cross_sections": "Missed badly. 30 of 44 got a value. The 16 that release under three times their relaxation energy were off by a median factor of 10, and by up to 10⁵. The other 14 were off by a median factor of about 6,000, and by up to 10¹⁰ or more, nearly all too low, as were all 7 at attractive centres.", "barriers": "Missed. The cross-sections' own had a value for only 11, which missed by 0.02 eV on average, or as much as their size. Of the 16 classical barriers on the curves, 8 were under 0.1 eV, and the rest were 0.12 to 2.3 eV. So a high barrier or a small cross-section here doesn't show that the real capture is slow."}, "known_error": "A random sample, of 69 levels of 25 defects, was repeated in HSE06 in a cell about twice as large, at one k-point. In gaps over 2 eV the levels moved by 0.3% of the gap on average, the relaxation energies by 1.5% of their mean and the barriers by 5% of theirs. In narrower gaps those were 1.3%, 7% and 27%, the last mostly in a few cases. Cross-sections typically moved under twofold, but at worst by over 10⁵ (in Ge). By the later, fuller set of those repeats, about one in nine distances between the minima, and one in seven Huang–Rhys factors, moved by 10% or more. Searching 26 crossings in all coordinates changed their barriers by about 20% of their mean, and lowered 5 by over 0.1 eV. In a small cell, VASP's HSE06 repeated 172 sums of the two relaxation energies to 0.3% of their mean in the wider gaps, and to 0.5% in the narrower. In one more it ended in another electronic state, and was 55% higher. A barrier that rests on an extended curve is rough. Searching 61 defects again, with three times the random moves, found a lower state at 7 of their 183 stable charges (4%).", "definitions": "Q is the mass-weighted distance along the straight line from the higher charge's minimum (x = 0) to the lower's (x = 1). A charge's relaxation energy is its energy at the other's structure above its own minimum. Its phonon energy is from the cell's curvature along Q about that minimum, and its Huang–Rhys factor counts the phonons in its relaxation. A barrier on the curves is the least classical energy at which the two states meet, with the carrier at its band's edge. Tunnelling or a crossing off the line can make a real activation energy far lower, and a repulsive centre's field adds to it. Marcus's is (released − λ)²/4λ, for the mean relaxation energy λ, where the two are within twofold. A capture is inverted if it releases more than the final charge's relaxation energy. Light's energies are vertical ones, between the level and that band's edge. They're given where they lie in the gap and both charges keep the carrier on the defect, and don't show that it glows. A width is at half height, for a Gaussian. It takes one vibration along the line for all those in the cell, and so is narrower than they would give wherever soft and stiff ones both take part. A cross-section is for direct capture by many phonons alone, into one final structure, and is the coefficient over √(3kT/m), with the density-of-states mass. It leaves out capture through excited or hydrogen-like states, other vibrations, Auger capture and light, so a real one can be far larger. The carrier is taken to be in its band, though many oxides trap holes by themselves. A host's atom between the sites, with an empty site beside it, has sometimes just swung aside by about 1 Å, with its bonds whole. A small v is a vacancy.", "notes_with_values_in_HSE06_unless_they_name_another_method": ["Some of these results are doubtful; see the notes after them."], "band_gap_eV": {"HSE06": 5.59, "DD-r²SCAN": 6.65, "HISS": 6.62, "r²SCAN": 4.91}, "level_above_valence_band_eV": {"HSE06": 1.02, "DD-r²SCAN": 1.56, "HISS": 1.46, "r²SCAN": 0.59}, "distance_between_the_minima_u½Å": {"HSE06": 1.48, "DD-r²SCAN": 1.48, "HISS": 1.47, "r²SCAN": 1.33}, "longest_move_of_an_atom_Å": {"HSE06": 0.14, "DD-r²SCAN": 0.14, "HISS": 0.14, "r²SCAN": 0.13}, "part_of_each_relaxation_energy_from_ions_beyond_the_cell_eV": 0.2, "states": [{"charge": 0, "net_spin_μB": 1, "structure_in_HSE06": "One Ca lies on a 4-fold site of Al, with 5 N at 2.18 to 2.91 Å.", "relaxation_energy_eV": {"HSE06": 0.66, "DD-r²SCAN": 0.82, "HISS": 0.9, "r²SCAN": 0.4}, "phonon_energy_meV": {"HSE06": 46, "DD-r²SCAN": 49, "HISS": 51, "r²SCAN": 38}, "Huang_Rhys_factor": {"HSE06": 12.0, "DD-r²SCAN": 14.0, "HISS": 15.0, "r²SCAN": 6.9}}, {"charge": -1, "net_spin_μB": 0, "structure_in_HSE06": "One Ca lies on a 4-fold site of Al, with 4 N at 2.19 to 2.24 Å.", "relaxation_energy_eV": {"HSE06": 0.83, "DD-r²SCAN": 0.9, "HISS": 0.94, "r²SCAN": 0.66}, "phonon_energy_meV": {"HSE06": 50, "DD-r²SCAN": 53, "HISS": 55, "r²SCAN": 47}, "Huang_Rhys_factor": {"HSE06": 14.0, "DD-r²SCAN": 15.0, "HISS": 15.0, "r²SCAN": 11.0}}], "electron_capture": {"reaction": "Ca_Al(0) + e⁻ → Ca_Al(-1)", "centre": "neutral", "energy_released_eV": {"HSE06": 4.58, "DD-r²SCAN": 5.09, "HISS": 5.16, "r²SCAN": 4.31}, "barrier_on_the_curves_eV": {"HSE06": "over 2.5", "DD-r²SCAN": "over 2.5", "HISS": "over 2.5", "r²SCAN": "over 2.5"}, "Marcus's_barrier_eV": {"HSE06": "over 2.5", "DD-r²SCAN": "over 2.5", "HISS": "over 2.5", "r²SCAN": "over 2.5"}, "emitted_light_eV": {"HSE06": 3.75, "DD-r²SCAN": 4.19, "HISS": 4.21, "r²SCAN": 3.66}, "its_width_at_0_K_eV": {"HSE06": 0.55, "DD-r²SCAN": 0.57, "HISS": 0.58, "r²SCAN": 0.51}, "absorbed_light_that_frees_the_carrier_eV": {"HSE06": 5.23, "DD-r²SCAN": 5.91, "HISS": 6.05, "r²SCAN": 4.71}, "doubts_on_the_cross_section": "In HSE06 the capture releases over three times its relaxation energy, where one vibration gives far too little, and other routes usually take over.", "direct_multiphonon_cross_section_at_300_K_cm²": {"HSE06": "under 1e-24", "DD-r²SCAN": "under 1e-24", "HISS": "under 1e-24", "r²SCAN": "under 1e-24"}, "in_HSE06": {"coupling_eV_per_u½Å": 0.0032, "coupling_taken_at": "Ca_Al(0)", "Sommerfeld_factor_at_300_K": 1.0}}, "hole_capture": {"reaction": "Ca_Al(-1) + h⁺ → Ca_Al(0)", "centre": "attractive", "energy_released_eV": {"HSE06": 1.02, "DD-r²SCAN": 1.56, "HISS": 1.46, "r²SCAN": 0.59}, "barrier_rests_on_an_extended_curve_in": "HSE06, DD-r²SCAN, HISS and r²SCAN", "barrier_on_the_curves_eV": {"HSE06": 0.04, "r²SCAN": 0.04}, "Marcus's_barrier_eV": {"HSE06": 0.03, "DD-r²SCAN": 0.14, "HISS": 0.08, "r²SCAN": 0.0}, "emitted_light_eV": {"HSE06": 0.36, "DD-r²SCAN": 0.74, "HISS": 0.57, "r²SCAN": 0.2}, "its_width_at_0_K_eV": {"DD-r²SCAN": 0.51}, "absorbed_light_that_frees_the_carrier_eV": {"HSE06": 1.84, "DD-r²SCAN": 2.45, "HISS": 2.4, "r²SCAN": 1.25}, "doubts_on_the_cross_section": "With the coupling at Ca_Al(-1) instead, HSE06 gives 5.6e-17 cm², though that coupling may be another orbital's. A value over 2.7e-14 cm² passes what s-wave scattering allows at 300 K, so it only shows that the capture is very fast.", "direct_multiphonon_cross_section_at_300_K_cm²": {"HSE06": 3.1e-14, "DD-r²SCAN": 1.6e-15, "HISS": 8.8e-15, "r²SCAN": 3.6e-14}, "its_range_among_the_hybrids_in_decades": 1.3, "in_HSE06": {"coupling_eV_per_u½Å": 0.025, "coupling_taken_at": "Ca_Al(0)", "Sommerfeld_factor_at_300_K": 16.0, "coefficient_at_300_K_cm³_per_s": 2.9e-07, "cross_section_cm²": {"150 K": 5.7e-14, "450 K": 2.3e-14}, "its_activation_energy_near_300_K_eV": -0.02}}, "agreement_between_methods": {"the_level_lies": {"in the gap's lower half": "HSE06, DD-r²SCAN, HISS and r²SCAN"}, "the_lower_barrier_on_the_curves_is": {"the hole's": "HSE06, DD-r²SCAN, HISS and r²SCAN"}, "the_electron's_capture_is": {"inverted": "HSE06, DD-r²SCAN, HISS and r²SCAN"}, "the_hole's_capture_is": {"inverted": "HSE06, DD-r²SCAN, HISS and r²SCAN"}, "range_of_λ_among_the_hybrids_as_percent_of_its_mean": 21}, "atoms_in_HSE06": {"orbital_that_takes_the_carrier": "By Löwdin's projections at x = 0.5 and one k-point, which can make like atoms differ, it has 63% on N3 (mostly p), 6% on N7 (mostly p) and 5% on N8 (mostly p), and 3% on the half of the atoms that is furthest from the defect.", "bonds_and_near_distances_that_change_most_Å_from_0_to_-1": ["Al1–N3 1.936 → 1.835", "Al3–N3 1.903 → 1.822", "Al2–N3 1.900 → 1.821", "N5–Ca1 2.910 → 2.980", "N6–Al2 1.871 → 1.909", "N5–Al1 1.885 → 1.923"], "columns": "atom | place at x = 0, in Å from the defect's middle | move to x = 1, in Å | moments at x = 0 and 1, in μB | Bader charges likewise", "nearest_atoms": ["Ca1 | 0.00 0.00 0.00 | 0.08 -0.05 0.05 | 0.07 0.00 | 1.44 1.43", "N1 | 1.85 0.99 -0.57 | 0.03 0.02 -0.02 | 0.01 0.00 | -2.38 -2.40", "N2 | 0.08 -2.10 -0.58 | 0.00 -0.04 -0.02 | 0.01 0.00 | -2.38 -2.40", "N3 | -1.84 1.07 -0.64 | 0.11 -0.06 0.05 | 0.65 0.00 | -1.80 -2.40", "N4 | 0.07 -0.04 2.23 | 0.01 -0.01 0.06 | 0.00 0.00 | -2.40 -2.41", "N5 | 0.07 -0.04 -2.91 | 0.01 0.00 -0.02 | 0.01 0.00 | -2.47 -2.48", "Al1 | -1.53 0.89 -2.54 | 0.00 0.00 0.13 | 0.02 0.00 | 2.48 2.48", "Al2 | -3.15 -0.08 0.13 | 0.07 0.06 -0.04 | 0.02 0.00 | 2.48 2.48", "Al3 | -1.51 2.78 0.13 | -0.01 -0.09 -0.04 | 0.02 0.00 | 2.48 2.48", "N6 | -3.02 -1.84 -0.49 | -0.01 0.00 0.00 | 0.00 0.00 | -2.48 -2.48", "N7 | -4.61 0.86 -0.51 | -0.02 -0.01 0.01 | 0.06 0.00 | -2.44 -2.49", "N8 | -3.06 3.58 -0.50 | 0.00 0.02 0.01 | 0.05 0.00 | -2.45 -2.49"]}, "curves_in_HSE06": {"columns": "x | Q in u½Å | the cell's energy in eV above its own minimum, of Ca_Al(0) | of Ca_Al(-1). Brackets mark a point that the curve leaves out, as one charge's electrons are changing their state there or before it, and a dash one that wasn't obtained.", "points": ["-2.23 | -3.29 | 2.585 | 5.745", "-1.61 | -2.38 | 1.389 | 3.913", "-1.05 | -1.54 | 0.595 | 2.481", "-0.51 | -0.75 | 0.142 | 1.389", "0.00 | 0.00 | 0.000 | 0.627", "0.25 | 0.37 | 0.034 | 0.357", "0.50 | 0.74 | 0.135 | 0.161", "0.75 | 1.11 | 0.292 | 0.041", "1.00 | 1.48 | (0.458) | 0.000", "1.47 | 2.16 | (0.671) | 0.145", "1.94 | 2.87 | – | 0.606", "2.43 | 3.58 | – | 1.405", "2.93 | 4.32 | – | 2.605"]}, "host_crystal": {"primitive_cell_Å": ["3.1071 0.0000 0.0000", "-1.5536 2.6908 0.0000", "0.0000 0.0000 4.9789"], "supercell_matrix": [[-4, 0, 0], [1, -2, 2], [2, 5, 0]], "nearest_image_Å": 12.4, "means_over_directions_in_r²SCAN": {"optical_permittivity": 4.24, "static_permittivity": 8.23, "mean_longitudinal_optical_phonon_meV": 113}, "masses_of_one_band_and_valley_in_HSE06": {"electron": {"density_of_states": 0.3, "harmonic_mean": 0.3}, "hole": {"density_of_states": 1.6, "harmonic_mean": 0.64}}}, "notes_on_the_results": {"notes_with_values_in_HSE06_unless_they_name_another_method": ["In HSE06 the carrier changes its orbital on the defect between the minima. The curves keep to one orbital, so barriers beyond that change are less sure."]}, "run_times": ["HSE06 relaxation and search for lower electronic states in our DFT code, 3 runs (160 atoms): 15 to 17 s each on one H100.", "HSE06 in our DFT code: both charges' relaxations, the points of both curves, and the searches for lower electronic states (160 atoms): 109 s on one H100.", "HSE06 relaxation of the perfect supercell, and band edges in the primitive cell, in our DFT code (160 atoms): 16 s on one H200.", "HSE06 electron–phonon couplings with the band edges in our DFT code (160 atoms): 84 s on one H100.", "DD-r²SCAN in our DFT code: both charges' relaxations, the points of both curves, and the searches for lower electronic states (160 atoms): 153 s on one H100.", "DD-r²SCAN relaxation of the perfect supercell, and band edges in the primitive cell, in our DFT code (160 atoms): 17 s on one H200.", "HISS in our DFT code: both charges' relaxations, the points of both curves, and the searches for lower electronic states (160 atoms): 159 s on one H100.", "HISS relaxation of the perfect supercell, and band edges in the primitive cell, in our DFT code (160 atoms): 34 s on one H200.", "r²SCAN in our DFT code: both charges' relaxations, the points of both curves, and the searches for lower electronic states (160 atoms): 463 s on 32 vCPUs (AMD EPYC 9755).", "r²SCAN relaxation of the perfect supercell, and band edges in the primitive cell, in our DFT code (160 atoms): 12 s on one H200."]}